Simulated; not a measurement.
{"formula": "La2Ni5Cu5", "space_group": "Pmmm", "property": "electric field gradients and quadrupole couplings", "method": {"name": "r²SCAN", "program": "our DFT code", "known_error": "In our tests on 74 crystals, 83 quadrupole couplings of various elements lay typically 10% from the measured ones, and within 25% four times in five, though small ones can be far off."}, "notes": ["The gradients are for atoms at rest. Vzz is the tensor's principal value of largest size. A coupling is the size of eQVzz/h, for the isotope's tabulated quadrupole moment Q (Stone, IAEA, INDC(NDS)-0833, 2021). A site's number counts its element's sites in the structure's order."], "caution": "Some of these results are doubtful; see the notes after them.", "values": {"sites": {"La1": {"Vzz_1e21_V_per_m2": 8.65, "asymmetry": 0.29, "isotope": "139La", "quadrupole_coupling_size_MHz": 43.1, "highest_NQR_line_MHz": 9.16}, "La2": {"Vzz_1e21_V_per_m2": 8.91, "asymmetry": 0.01, "isotope": "139La", "quadrupole_coupling_size_MHz": 44.4, "highest_NQR_line_MHz": 9.51}, "Ni1": {"Vzz_1e21_V_per_m2": -3.34, "asymmetry": 0.79, "isotope": "61Ni", "quadrupole_coupling_size_MHz": 13.1, "highest_NQR_line_MHz": 7.2}, "Ni2": {"Vzz_1e21_V_per_m2": -3.68, "asymmetry": 0.76, "isotope": "61Ni", "quadrupole_coupling_size_MHz": 14.4, "highest_NQR_line_MHz": 7.88}, "Cu1": {"Vzz_1e21_V_per_m2": -5.88, "asymmetry": 0.68, "Vzz_axis": "along c", "isotope": "63Cu", "quadrupole_coupling_size_MHz": 31.3, "highest_NQR_line_MHz": 16.8}, "Cu2": {"Vzz_1e21_V_per_m2": -5.67, "asymmetry": 0.12, "Vzz_axis": "along a", "isotope": "63Cu", "quadrupole_coupling_size_MHz": 30.2, "highest_NQR_line_MHz": 15.1}, "Cu3": {"Vzz_1e21_V_per_m2": -5.94, "asymmetry": 0.38, "Vzz_axis": "along a", "isotope": "63Cu", "quadrupole_coupling_size_MHz": 31.6, "highest_NQR_line_MHz": 16.2}}}, "structure": {"cell": {"a": 3.936, "b": 5.083, "c": 8.761}, "sites": [["La", "1a", 0, 0, 0], ["La", "1g", 0, 0.5, 0.5], ["Ni", "1d", 0.5, 0, 0.5], ["Ni", "4v", 0.5, 0.2486, 0.251], ["Cu", "1f", 0.5, 0.5, 0], ["Cu", "2q", 0, 0, 0.3329], ["Cu", "2r", 0, 0.5, 0.1708]], "relaxed_in": "r²SCAN", "starting_structure": "a calculated one from the Materials Project"}, "ground_state": {"method": "r²SCAN", "program": "our DFT code", "energy_above_hull_meV_per_atom": 0, "magnetic_order": "none"}, "notes_on_the_results": {"notes": ["By Löwdin's projections, Cu1's d orbitals hold 9.73 electrons, and dxy + dx²−y² − (dxz + dyz)/2 − dz² is +0.01, with z along the axis of Vzz; Cu2's d orbitals hold 9.70 electrons, and dxy + dx²−y² − (dxz + dyz)/2 − dz² is +0.02, with z along the axis of Vzz; Cu3's d orbitals hold 9.71 electrons, and dxy + dx²−y² − (dxz + dyz)/2 − dz² is +0.02, with z along the axis of Vzz. These counts move charge from anions to cations, so they compare only between sites with like neighbours, and to about 0.03 electron. A positive imbalance makes Vzz more positive, but uneven p orbitals, which aren't counted, often outweigh it.", "The gradient at Ni1 and Ni2 is less sure than the known error says. In our repeats of gradients over 0.3 × 10²¹ V/m² that passed our other checks, our DFT code's and VASP's sizes differed by over a quarter at 17 of 48 sites of Ni and 12 of 44 of Ir, against 4% of all others.", "At La1, La2, Ni1 and Ni2, a coarser mesh of k-points may change the gradient by up to a quarter, or by 0.04 × 10²¹ V/m² where it is small."]}, "run_times": {"this_property": ["Our DFT code, r²SCAN single point with electric field gradients (12 atoms, 1,080 k-points): 28 s on 16 vCPUs (AMD EPYC).", "Our DFT code, r²SCAN single point with electric field gradients (12 atoms, 504 k-points): 42 s on 4 vCPUs (Intel Xeon).", "Our DFT code, r²SCAN single point (12 atoms, 504 k-points): 76 s on 4 vCPUs (AMD EPYC).", "Together these used 15 vCPU-minutes."]}}